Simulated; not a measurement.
{"reaction": "[Co(SO₄)(H₂O)₅] + SO₄²⁻ ⇌ [Co(SO₄)₂(H₂O)₄]²⁻ + H₂O", "what": "Binding of SO₄²⁻, to give Co(II) with 2 × sulfate, at a net charge of −2", "ligand": {"name": "sulfate", "as_a_neutral_molecule": "H₂SO₄", "SMILES_without_its_movable_protons,_and_with_its_donors_numbered": "[O-:1]S([O-:2])(=[O:3])=[O:4]"}, "about": "An equilibrium in water at 25 °C and infinite dilution, of the sort that decides what wet etches, cleans and polishes dissolve and keep in solution. A complex here has one central atom, and is given in its lowest form found, with whatever number of bound waters that has. Ions and ligands are crossed to fill series, so many of these species would really precipitate, polymerise or react further, or form too slowly to be seen, and none of that is considered.", "series": ["Binding of SO₄²⁻, to give M(II) with 2 × sulfate, at a net charge of −2", "Binding of L, with a charge of −2, to give Co(II) with 2 × L, at a net charge of −2", "Binding of SO₄²⁻, to give Co(II) with n × sulfate, at a net charge of +2 − 2n"], "method": {"solvent": "There are two models of the water, both inside a continuum. The fuller one gives each solute 12 explicit outer waters, beyond any that are bound to its centre. The other has no outer waters. The continuum has no hydrogen bonds, and hydrates small or highly charged ions too weakly, so without outer waters a reaction that neutralises charge is often too favourable by many powers of ten.", "structures": "The learned potential OrbMol-v2, with a cheap continuum and corrections from DFT, searched the number of bound waters, the donors, the protons' places, the shape and the conformation. The lowest forms were then relaxed in B3LYP-D4 by PySCF, in C-PCM water with SMD's radii, with def2-SVP on H to F, def2-TZVP on heavier atoms (less the main groups' f functions), and diffuse functions on N, chalcogens and halogens. They were ranked by their free energy in ωB97M-V, the main method, less 8 kJ/mol for each bound water, which is our estimate of its gain from outer waters. The lowest was given outer waters, as were any close second and any likely form with one or two more bound waters, which may last only among outer ones. The lowest of those was then taken, by that method and the potential's vibrations, or by DFT's own where those were in doubt. It's used in every method. The model with no outer waters uses the form from which that cluster was begun, which needn't be its own lowest. Except under its clusters, a species is described below as it is with no outer waters.", "outer_waters": "The learned potential searched about 250 arrangements of the outer waters on that form, and B3LYP-D4 relaxed the whole of the likeliest cluster in which the solute keeps its protons and ligands. Its vibrations are from one-sided differences of DFT's forces, less the potential's estimate of their anharmonic error. A solute X has the chemical potential of X(H₂O)₁₂, less that of (H₂O)₁₂ at a twelfth of the liquid's concentration. One minimum so stands for the liquid's many arrangements. Bound waters may come off as it relaxes, which leaves more than 12 outer ones, and those further ones are subtracted at water's own chemical potential. The solute's conformation isn't searched again among the waters, so it may keep an inner hydrogen bond that they would really open. A free ligand, or an ion with only water's ligands, usually has the mean of two or three independent searches. Any CCSD(T) value with outer waters is ωB97M-V's, plus what CCSD(T) changes in the reaction without them, in which each proton is for this counted as H₃O⁺ less H₂O. There is none if a species has another form among the waters.", "free_energies": "All methods share the terms for nuclear motion: a rigid rotor with B3LYP-D4's unscaled harmonic vibrations, from differences of its forces, with Grimme's free-rotor entropy for modes under about 100 cm⁻¹. Small imaginary wavenumbers, which waters' nearly free turns often give, count as real. The terms include the spin's multiplicity and the symmetry number, which for a complex and its clusters is that of its donors on the nearest ideal polyhedron, halved if it's chiral and its ligand isn't. A linear complex has the whole molecule's, if that is larger. Other forms, conformers and orbital degeneracy aren't counted. Solutes are at 1 mol/L, and water is the pure liquid.", "stand_ins": "So it searched again, with a closed-shell element standing in for the centre, for the forms and outer waters of [Co(SO₄)₂(H₂O)₄]²⁻. DFT relaxed both results with the real element, and the second was taken if it was clearly lower or a new form.", "energies": "Final energies are single points by PySCF, in the def2-TZVPD basis with density fitting, in SMD's continuum of water at 25 °C, with SMD18's radii for Br and I and at least 2 Å for each metal. Elements past Kr have def2's scalar-relativistic core potentials, and there is no other relativity, no spin–orbit coupling and no counterpoise correction. The second continuum is C-PCM, with 1.2 times the van der Waals radii (1.32 Å for H, and at least 2.4 Å for metals) and no surface tensions. The values in a vacuum are on the same structures. There most ions with two or more negative charges don't bind their last electrons, which only the basis holds in. Open shells are unrestricted. Several fillings of the centre's open shell were tried where its levels lie close.", "water": "With outer waters, a water molecule's chemical potential is the step from (H₂O)₁₂ to (H₂O)₁₃, by the means of about 16 searches of each. Without them, it's that of one molecule in the continuum, at 55.34 mol/L.", "properties": "Charges, spins and Wiberg's bond orders are of ωB97M-V's orbitals in SMD, in intrinsic atomic orbitals that are built on the free atoms' Hartree–Fock orbitals. The frontier levels are that calculation's too, where the lowest empty one is often a diffuse state, and the dipole is about the centre of mass.", "tests": "Of 464 species that were searched again with twice the starts, 13 came out over 14 kJ/mol lower with outer waters, which is 2.5 powers of ten in a constant, and 13 as much higher. The largest fall was 25 kJ/mol. Of 925 searches of outer waters on ions that had several, 1 ended over 25 kJ/mol above their middle one, or the lower of two. Such a stray is left out, but wouldn't be noticed in a complex with a ligand, which nearly always has only one. In 189 reactions with no outer waters, ωB97M-V/def2-QZVPPD was 2.9 kJ/mol from the main method on average (4.2% of their free energies' mean size). In 189 reactions with no outer waters, ωB97M-V by Psi4 was 0.9 kJ/mol from the main method on average (1.3% of their free energies' mean size).", "runs": "The runs below include those on rival forms, whose warnings needn't apply to the forms that are used."}, "results": [{"model": "with 12 outer waters", "equation": "[Co(SO₄)(H₂O)₅] + SO₄²⁻ ⇌ [Co(SO₄)₂(H₂O)₄]²⁻ + H₂O", "known_error": "Against 553 binding constants that were measured, or follow from measured constants, ωB97M-V's values with 12 outer waters were 2.5 powers of ten off on average (50% of their mean size), with a mean error of +1.8. The other methods' average misses were: PBE0-D3(BJ) 3.3, r²SCAN-D4 2.9, CCSD(T) 2.5 (on 131). Between like-charged cases that differ only in the ion or the ligand, the 2741 changes were off by 67% of their measured mean size, and 92% of the 1754 of a power of ten or more had the right sign. Within one oxidation state, the 2708 changes were off by 67% of their measured mean size, and 92% of the 1736 of a power of ten or more had the right sign. The check of ωB97M-V, whose marks were 2 powers of ten, 50% and 85%, was missed. For the 270 with a ligand that we class, like this one, as binding by one donor, the mean error was +0.3, with a standard deviation of 1.9. For the 9 with this case's charges, the mean error was +1.2, with a standard deviation of 2.5. For the 52 with this ion, the mean error was +2.8, with a standard deviation of 2.4. For the 24 with this ligand, the mean error was +0.9, with a standard deviation of 1.7.", "scatter": "Independent searches of one solute's outer waters scatter by about 6 kJ/mol, which here is a standard deviation of about 1.5 in the value.", "log₁₀ K of binding": {"ωB97M-V": 2.4, "PBE0-D3(BJ)": 2.8, "r²SCAN-D4": 2.0}, "agreement": "The 3 methods agree in sign, and span 0.8, or 33% of ωB97M-V's value. They share the structures and the model of the water, whose errors aren't in that spread."}, {"model": "with no outer waters", "equation": "[Co(SO₄)(H₂O)₅] + SO₄²⁻ ⇌ [Co(SO₄)₂(H₂O)₄]²⁻ + H₂O", "known_error": "Against 553 binding constants that were measured, or follow from measured constants, ωB97M-V's values with no outer waters were 9.3 powers of ten off on average (185% of their mean size), with a mean error of +9.3. The other methods' average misses were: PBE0-D3(BJ) 10.0, r²SCAN-D4 10.1, LC-ωPBE-D3(BJ) 10.4, CCSD(T) 9.1 (on 188). Between like-charged cases that differ only in the ion or the ligand, the 2741 changes were off by 121% of their measured mean size, and 93% of the 1754 of a power of ten or more had the right sign. Within one oxidation state, the 2708 changes were off by 120% of their measured mean size, and 93% of the 1736 of a power of ten or more had the right sign. The check of ωB97M-V, whose marks were 2 powers of ten, 50% and 85%, was missed. For the 270 with a ligand that we class, like this one, as binding by one donor, the mean error was +6.9, with a standard deviation of 5.1. For the 9 with this case's charges, the mean error was +9.2, with a standard deviation of 4.6. For the 52 with this ion, the mean error was +7.8, with a standard deviation of 5.1. For the 24 with this ligand, the mean error was +8.6, with a standard deviation of 3.5.", "log₁₀ K of binding": {"ωB97M-V": 6.9, "PBE0-D3(BJ)": 7.6, "r²SCAN-D4": 8.4, "LC-ωPBE-D3(BJ)": 6.9}, "agreement": "The 4 methods agree in sign, and span 1.5, or 22% of ωB97M-V's value. They share the structures and the model of the water, whose errors aren't in that spread.", "in_another_continuum": {"ωB97M-V in C-PCM": 11.7}}], "free_energy's_parts_kJ_per_mol": {"ωB97M-V energy in a vacuum": -529.1, "ωB97M-V SMD solvation": 465.8, "B3LYP-D4 nuclear motion, with spin and symmetry": 24.0, "total with no outer waters": -39.3, "ωB97M-V change to the model with outer waters": 25.7, "total with 12 outer waters": -13.6}, "species": [{"species": "[Co(SO₄)(H₂O)₅]", "spin": "quartet", "spins_tried": ["quartet"], "ωB97M-V_⟨S²⟩": 3.754, "coordination_number": 6, "shape": "octahedral", "opposite_each_other": ["H₂O and H₂O", "H₂O and H₂O", "H₂O and sulfuryl O of SO₄"], "bonds_to_the_centre": [{"donor": "sulfuryl O of SO₄", "B3LYP-D4_lengths_Å": [2.071], "ωB97M-V_bond_orders": [0.2]}, {"donor": "H₂O", "B3LYP-D4_lengths_Å": [2.129, 2.134, 2.135, 2.136, 2.142], "ωB97M-V_bond_orders": [0.16, 0.16, 0.15, 0.15, 0.15]}], "ωB97M-V_charges_e": {"Co": 1.42, "SO₄": -1.69, "H₂O, on average": 0.05}, "ωB97M-V_spin_on_the_centre": 2.79, "most_positive_proton": {"on": "O", "ωB97M-V_charge_e": 0.435, "B3LYP-D4_bond_length_Å": 0.971}, "ωB97M-V_levels_eV": {"highest filled": -9.818, "lowest empty": 0.508}, "ωB97M-V_dipole_D": 28.43, "ωB97M-V_SMD_solvation_energy_kJ_per_mol": -350.1, "B3LYP-D4_zero_point_energy_kJ_per_mol": 369.3, "symmetry_number": 4, "searched": {"relaxations by the learned potential": 880, "constitutions ranked by DFT": 79, "forms that DFT began to relax": 18}, "other_forms": [{"form": "[Co(SO₄)(H₂O)₄]", "spin": "quartet", "shape": "octahedral", "donors": {"sulfuryl O of SO₄": 2, "H₂O": 4}, "free_energy_above_it_with_no_outer_waters_kJ_per_mol": {"ωB97M-V": 7.3, "PBE0-D3(BJ)": 9.9, "r²SCAN-D4": 10.9, "LC-ωPBE-D3(BJ)": 5.5}}], "its_clusters_with_outer_waters": [{"hydrogen_bonds_given_to_the_outer_waters": 7, "hydrogen_bonds_taken_from_them": 9, "ωB97M-V_charge_on_them_e": 0.03, "B3LYP-D4_bonds_to_the_centre_Å": {"sulfuryl O of SO₄": [2.111], "H₂O": [2.12, 2.136, 2.137, 2.141, 2.166]}, "ωB97M-V_chemical_potential_less_that_with_no_outer_waters_kJ_per_mol": -22.7}]}, {"species": "SO₄²⁻", "spin": "singlet", "ωB97M-V_most_negative_donor's_charge_e": -1.14, "ωB97M-V_levels_eV": {"highest filled": -9.054, "lowest empty": 1.174}, "ωB97M-V_dipole_D": 0.01, "ωB97M-V_SMD_solvation_energy_kJ_per_mol": -984.4, "B3LYP-D4_zero_point_energy_kJ_per_mol": 39.5, "symmetry_number": 12, "searched": {"relaxations by the learned potential": 176, "constitutions ranked by DFT": 1, "forms that DFT began to relax": 1}, "its_clusters_with_outer_waters": [{"hydrogen_bonds_given_to_the_outer_waters": 0, "hydrogen_bonds_taken_from_them": 10, "ωB97M-V_charge_on_them_e": -0.57, "ωB97M-V_chemical_potential_less_that_with_no_outer_waters_kJ_per_mol": -30.4}, {"hydrogen_bonds_given_to_the_outer_waters": 0, "hydrogen_bonds_taken_from_them": 9, "ωB97M-V_charge_on_them_e": -0.55, "ωB97M-V_chemical_potential_less_that_with_no_outer_waters_kJ_per_mol": -24.2}, {"hydrogen_bonds_given_to_the_outer_waters": 0, "hydrogen_bonds_taken_from_them": 10, "ωB97M-V_charge_on_them_e": -0.57, "ωB97M-V_chemical_potential_less_that_with_no_outer_waters_kJ_per_mol": -30.1}]}, {"species": "[Co(SO₄)₂(H₂O)₄]²⁻", "spin": "quartet", "spins_tried": ["quartet"], "ωB97M-V_⟨S²⟩": 3.754, "coordination_number": 6, "shape": "octahedral", "opposite_each_other": ["H₂O and H₂O", "H₂O and sulfuryl O of SO₄", "H₂O and sulfuryl O of SO₄"], "bonds_to_the_centre": [{"donor": "sulfuryl O of SO₄", "B3LYP-D4_lengths_Å": [2.079, 2.1], "ωB97M-V_bond_orders": [0.2, 0.18]}, {"donor": "H₂O", "B3LYP-D4_lengths_Å": [2.139, 2.147, 2.161, 2.168], "ωB97M-V_bond_orders": [0.16, 0.15, 0.15, 0.15]}], "ωB97M-V_charges_e": {"Co": 1.41, "SO₄, on average": -1.7, "H₂O, on average": -0.0}, "ωB97M-V_spin_on_the_centre": 2.79, "most_positive_proton": {"on": "O", "ωB97M-V_charge_e": 0.421, "B3LYP-D4_bond_length_Å": 0.97}, "ωB97M-V_levels_eV": {"highest filled": -9.56, "lowest empty": 0.728}, "ωB97M-V_dipole_D": 16.69, "ωB97M-V_SMD_solvation_energy_kJ_per_mol": -837.8, "B3LYP-D4_zero_point_energy_kJ_per_mol": 354.0, "symmetry_number": 2, "searched": {"relaxations by the learned potential": 1848, "constitutions ranked by DFT": 150, "forms that DFT began to relax": 29}, "other_forms": [{"form": "[Co(SO₄)₂(H₂O)₃]²⁻", "spin": "quartet", "shape": "octahedral", "donors": {"sulfuryl O of SO₄": 3, "H₂O": 3}, "free_energy_above_it_with_no_outer_waters_kJ_per_mol": {"ωB97M-V": 1.6, "PBE0-D3(BJ)": 4.0, "r²SCAN-D4": 4.8, "LC-ωPBE-D3(BJ)": -0.5}}, {"form": "[Co(SO₄)₂(H₂O)₃]²⁻", "spin": "quartet", "shape": "square pyramidal", "donors": {"sulfuryl O of SO₄": 2, "H₂O": 3}, "free_energy_above_it_with_no_outer_waters_kJ_per_mol": {"ωB97M-V": 18.8, "PBE0-D3(BJ)": 14.3, "r²SCAN-D4": 18.8, "LC-ωPBE-D3(BJ)": 12.8}}], "B3LYP-D4_harmonic_wavenumbers_cm⁻¹": "34 38 53 83 93 121 126 137 140 143 181 185 205 210 216 244 248 275 290 314 321 367 382 391 397 443 444 445 449 556 570 572 577 579 585 596 597 604 607 887 892 918 922 931 943 983 998 1039 1043 1128 1132 1596 1597 1601 1605 3215 3233 3243 3249 3799 3802 3803 3805", "B3LYP-D4_atoms_Å": "Co 0.000 0.000 0.000; O 0.088 0.961 -1.842; S 0.778 0.408 -3.071; O 2.217 0.212 -2.737; O 0.158 -0.907 -3.395; O 0.618 1.356 -4.178; O -2.054 0.392 0.195; S -2.701 0.968 1.434; O -2.397 0.056 2.575; O -2.093 2.304 1.693; O -4.147 1.079 1.218; O 0.440 1.863 0.972; O -0.431 -1.884 -0.982; O 2.095 -0.503 -0.164; O -0.011 -0.931 1.926; H -1.373 -2.099 -0.902; H 0.010 -1.899 1.889; H 1.009 1.761 1.750; H 2.260 -1.453 -0.058; H -0.895 -0.683 2.316; H 2.317 -0.299 -1.113; H -0.437 2.184 1.319; H -0.285 -1.676 -1.945", "its_clusters_with_outer_waters": [{"hydrogen_bonds_given_to_the_outer_waters": 4, "hydrogen_bonds_taken_from_them": 10, "ωB97M-V_charge_on_them_e": -0.25, "B3LYP-D4_bonds_to_the_centre_Å": {"sulfuryl O of SO₄": [2.069, 2.14], "H₂O": [2.129, 2.15, 2.156, 2.159]}, "ωB97M-V_chemical_potential_less_that_with_no_outer_waters_kJ_per_mol": -34.3}], "the_first_cluster's_B3LYP-D4_atoms_Å": "Co 0.000 0.000 0.000; O 0.204 1.096 -1.826; S 1.062 0.632 -2.974; O 2.465 0.535 -2.507; O 0.576 -0.699 -3.420; O 0.949 1.616 -4.072; O -1.930 0.716 0.215; S -2.591 1.134 1.496; O -2.517 -0.011 2.452; O -1.884 2.308 2.047; O -4.008 1.446 1.197; O 0.697 1.691 1.148; O -0.758 -1.613 -1.203; O 1.973 -0.790 -0.119; O -0.117 -1.105 1.847; H -1.741 -1.588 -1.305; H -0.234 -2.075 1.682; H 1.177 1.340 1.940; H 1.938 -1.784 -0.156; H -0.966 -0.805 2.255; H 2.383 -0.488 -0.957; H -0.110 2.128 1.502; H -0.395 -1.433 -2.097; O -3.269 -2.474 1.216; H -3.012 -1.644 1.673; H -3.382 -2.208 0.274; O -5.811 -0.710 1.522; H -5.207 0.058 1.429; H -5.214 -1.475 1.468; O -1.482 1.949 -5.329; H -1.734 1.115 -5.755; H -0.583 1.785 -4.962; O 3.141 2.132 -5.702; H 2.767 2.277 -6.584; H 2.363 1.939 -5.134; O -2.319 2.138 -2.658; H -1.491 1.772 -2.282; H -2.177 2.089 -3.629; O 1.809 0.303 3.223; H 2.713 0.020 3.015; H 1.229 -0.400 2.852; O 2.883 2.557 -0.500; H 2.810 1.895 -1.216; H 2.112 2.364 0.070; O -0.787 -3.670 1.231; H -0.760 -4.326 1.943; H -1.726 -3.351 1.197; O -3.478 -1.635 -1.409; H -3.898 -2.198 -2.076; H -3.895 -0.733 -1.499; O 1.797 -3.170 -2.992; H 1.300 -3.777 -3.560; H 1.415 -2.282 -3.176; O 1.697 -3.474 -0.245; H 0.791 -3.588 0.103; H 1.622 -3.482 -1.228; O -4.480 0.864 -1.546; H -4.385 1.113 -0.602; H -3.728 1.330 -1.991"}], "run_times": ["a search by a learned potential (OrbMol-v2, with a cheap continuum), with single points by B3LYP-D4 in C-PCM water in PySCF, 3 runs (23 to 24 atoms): 581 to 1,070 s each on 16 vCPUs (AMD EPYC, Intel Xeon).", "relaxation of the likeliest forms by B3LYP-D4 in C-PCM water, in PySCF, 7 runs (20 to 24 atoms): 947 to 4,705 s each on 16 vCPUs (AMD EPYC, Intel Xeon).", "a search by a learned potential (OrbMol-v2, with a cheap continuum), with single points and forces by B3LYP-D4 in C-PCM water in PySCF, 4 runs (21 to 23 atoms): 1,137 to 1,441 s each on 16 vCPUs (AMD EPYC, Intel Xeon).", "a search by a learned potential (OrbMol-v2, with a cheap continuum), with single points by B3LYP-D4 in C-PCM water in PySCF, 2 runs (3 to 5 atoms): 18 to 42 s each on 8 vCPUs (AMD EPYC).", "relaxation of the likeliest forms by B3LYP-D4 in C-PCM water, in PySCF, 2 runs (3 to 5 atoms): 17 to 28 s each on 4 vCPUs (AMD EPYC).", "vibrations by B3LYP-D4 in C-PCM water, in PySCF, 2 runs (3 to 5 atoms): 5 to 33 s each on 4 vCPUs (AMD EPYC).", "def2-TZVPD single points in PySCF, in four functionals in SMD water, and in ωB97M-V also in C-PCM and a vacuum, 7 runs (3 to 21 atoms): 11 to 1,946 s each on 4 vCPUs (AMD EPYC, Intel Xeon).", "vibrations by B3LYP-D4 in C-PCM water, in PySCF, 4 runs (18 to 21 atoms): 564 to 1,167 s each on 16 vCPUs (AMD EPYC, Intel Xeon).", "a search of outer waters by a learned potential (OrbMol-v2, with a cheap continuum), 5 runs (41 to 59 atoms): 677 to 1,110 s each on 32 vCPUs (AMD EPYC).", "relaxation with outer waters by B3LYP-D4 in C-PCM water, in PySCF, 3 runs (57 to 59 atoms): 1,641 to 3,357 s each on 32 vCPUs (AMD EPYC, Intel Xeon).", "vibrations with outer waters by B3LYP-D4 in C-PCM water, in PySCF, 13 runs (41 to 59 atoms): 1,433 to 4,117 s each on 32 vCPUs (AMD EPYC, Intel Xeon).", "def2-TZVPD single points in PySCF, in three functionals in SMD water, 2 runs (57 to 59 atoms): 1,149 to 2,322 s each on 32 vCPUs (AMD EPYC, Intel Xeon).", "relaxation with outer waters by B3LYP-D4 in C-PCM water, in PySCF, 3 runs (41 atoms): 546 to 850 s each on 16 vCPUs (AMD EPYC, Intel Xeon).", "def2-TZVPD single points in PySCF, in three functionals in SMD water, 3 runs (41 atoms): 486 to 652 s each on 16 vCPUs (AMD EPYC).", "a search by a learned potential (OrbMol-v2, with a cheap continuum and a closed-shell stand-in for the centre), with single points by B3LYP-D4 in C-PCM water in PySCF (20 atoms): 1,586 s on 16 vCPUs (Intel Xeon).", "a search by a learned potential (OrbMol-v2, with a cheap continuum and a closed-shell stand-in for the centre), with single points and forces by B3LYP-D4 in C-PCM water in PySCF, 2 runs (23 atoms): 813 to 1,323 s each on 16 vCPUs (AMD EPYC).", "def2-TZVPD single points in PySCF, in four functionals in SMD water, and in ωB97M-V also in C-PCM and a vacuum, 9 runs (20 to 23 atoms): 802 to 1,342 s each on 8 vCPUs (AMD EPYC, Intel Xeon).", "vibrations by B3LYP-D4 in C-PCM water, in PySCF (23 atoms): 1,398 s on 32 vCPUs (Intel Xeon).", "a search of outer waters by a learned potential (OrbMol-v2, with a cheap continuum), with a closed-shell stand-in for the centre (59 atoms): 1,855 s on 32 vCPUs (AMD EPYC)."]}